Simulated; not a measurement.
{"formula": "CaCoF4", "space_group": "I4/mcm", "property": "electric field gradients and quadrupole couplings", "method": {"name": "r²SCAN+U (U = 2.3 eV on Co)", "program": "dft", "known_error": "In our tests on 74 crystals, none a known magnet or with a U, 83 quadrupole couplings lay typically 10% from the measured ones, but small ones can be far off, and in four salts with nearly degenerate d orbitals Fe's Mössbauer splittings were mostly 1.6 to 3 times too large."}, "notes": ["The gradients are for atoms at rest. Vzz is the tensor's principal value of largest size. A coupling is the size of eQVzz/h, for the isotope's tabulated quadrupole moment Q (Stone, IAEA, INDC(NDS)-0833, 2021).", "The gradients are those of the magnetic state, whose order, uneven filling of the orbitals or slight distortion can give a site a gradient or an asymmetry that the structure's symmetry forbids. Where it makes a site's atoms differ, the largest is given. An NQR line leaves out the hyperfine field of that order, which would split it.", "The remaining notes are on the crystal's structure and ground state.", "In our tests on five chlorides and bromides, the gap in r²SCAN with a U was up to 1.5 eV too narrow. We have tested no fluoride, whose gap may be several eV too narrow.", "r²SCAN+U can choose the wrong magnetic order, or give one to a crystal that really has none."], "caution": "The crystal's structure or ground state is in some doubt; see the notes after the results.", "structure": {"cell": {"a": 5.312, "c": 10.499}, "sites": [["Ca", "4a", 0, 0, 0.25], ["Co", "4d", 0, 0.5, 0], ["F", "16l", 0.2037, 0.7037, 0.1232]], "relaxed_in": "r²SCAN+U (U = 2.3 eV on Co)", "starting_structure": "a calculated one from the Alexandria database"}, "values": {"sites": {"Ca": {"Vzz_1e21_V_per_m2": 0.117, "asymmetry": 0.0, "isotope": "43Ca", "quadrupole_coupling_size_MHz": 0.115, "highest_NQR_line_MHz": 0.025}, "Co": {"Vzz_1e21_V_per_m2": 7.69, "asymmetry": 0.07, "Vzz_axis": "at right angles to c", "isotope": "59Co", "quadrupole_coupling_size_MHz": 78.1, "highest_NQR_line_MHz": 16.7}, "F": {"Vzz_1e21_V_per_m2": 4.45, "asymmetry": 0.1}}}, "ground_state": {"method": "r²SCAN+U", "program": "dft", "energy_above_hull_meV_per_atom": 46, "magnetic_order": "antiferromagnetic"}, "notes_on_the_results": {"notes": ["Among the atoms of Co, Vzz lies along 2 different directions.", "By Löwdin's projections, Co's d orbitals hold 7.17 electrons, and dxy + dx²−y² − (dxz + dyz)/2 − dz² is −0.07, with z along the axis of Vzz. These counts move charge from anions to cations, so they compare only between sites with like neighbours, and to about 0.03 electron. A positive imbalance makes Vzz more positive, but uneven p orbitals, which aren't counted, often outweigh it.", "The remaining notes are on the crystal's structure and ground state.", "Another structure of this formula, one from Alexandria in space group I4_1/a, lies 21 meV per atom below the crystal.", "The electrons with a U may settle in several states, and this is the lowest that a search found in this cell."]}, "run_times": {"this_property": ["r²SCAN+U single point with electric field gradients (12 atoms, 245 k-points, spin-polarised): 60 s on 4 vCPUs (Intel Xeon).", "r²SCAN+U single point (12 atoms, 245 k-points, spin-polarised): 73 s on 4 vCPUs (Intel Xeon).", "Together these used 8.9 vCPU-minutes."]}}